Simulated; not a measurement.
{"formula": "Cu3Au", "space_group": "Pm-3m", "property": "relaxed structure and ground state", "method": {"name": "vdW-DF2", "program": "VASP 6.6.1", "in_general": "The crystal is relaxed with density functional theory in VASP, a plane-wave PAW code, using vdW-DF2, a nonlocal van der Waals functional, with spin. DFT starts from a learned potential's guess (PET-MAD or PET-OMat) where that lies near the starting structure, and from the starting structure too where the guess goes far. A few collinear magnetic orders are tried wherever a moment survives, and the relaxation keeps the starting symmetry unless such an order lowers it. All this is at 0 K, for perfectly ordered crystals, without zero-point energy, spin–orbit coupling or a Hubbard U. VASP gives the energies, forces and stresses, and our own optimiser moves the atoms and the cell, with the stress corrected for the finite cutoff."}, "structure": {"cell": {"a": 3.923}, "sites": [["Cu", "3c", 0, 0.5, 0.5], ["Au", "1a", 0, 0, 0]], "relaxed_in": "vdW-DF2", "starting_structure": "a measured one from the Crystallography Open Database", "before_relaxation": {"space_group": "Pm-3m", "cell": {"a": 3.74}, "sites": [["Cu", "3c", 0, 0.5, 0.5], ["Au", "1a", 0, 0, 0]]}}, "values": {"volume_Å3_per_atom": 15.1, "density_g_per_cm3": 10.66, "formation_energy_eV_per_atom": -0.023, "band_gap_eV": 0.0, "magnetic_order": "none"}, "measured": ["Measured at an unlisted temperature: a = 3.740 Å (Crystal Structures, page 89, 1973; COD 9013496). The relaxed volume is 15.4% larger."], "notes_on_the_results": {"notes": ["Relaxed Cu₃Au: space group Pm-3m, 4 atoms in the primitive cell, 15.10 Å³ per atom, 10.66 g/cm³", "Neighbours: Cu has 8 Cu at 2.77 Å and 4 Au at 2.77 Å [cuboctahedron]. Au has 12 Cu at 2.77 Å [cuboctahedron]. The shortest Au–Au distance is 3.92 Å.", "Formation energy: −0.023 eV per atom, from fcc Cu (space group Fm-3m) and fcc Au (space group Fm-3m).", "Magnetism: no moments. No lower state came from starting with parallel spins.", "Band gap (vdW-DF2): none, so it is a metal. The density of states at the Fermi level, averaged over about 0.1 eV, is 0.29 per eV per atom."]}, "run_times": {"this_calculation": ["VASP, vdW-DF2 single point, 3 runs (4 atoms, light settings): from 14 s (500 k-points) to 38 s (500 k-points, spin-polarised) on 16 vCPUs (Intel Xeon), summing to 71 s.", "The learned potential PET-OMat, finite-difference Hessian to precondition DFT's relaxation, 2 runs (4 atoms): 11 to 13 s each on 4 vCPUs (AMD EPYC).", "VASP, vdW-DF2 relaxation, 2 runs (4 atoms): 67 s (500 k-points, 4 steps) and 2.1 min (2,048 k-points, 3 steps) on 16 vCPUs.", "VASP, vdW-DF2 single point with band energies (4 atoms, 686 k-points, bands at 85 k-points): 57 s on 16 vCPUs (AMD EPYC).", "Together these used 87 vCPU-minutes."]}}